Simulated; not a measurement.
{"formula": "BiRhO3", "space_group": "Pnma", "property": "electronic permittivity and Born charges", "method": {"name": "HSE06 perturbation theory, with the ions held, on the structure from r²SCAN", "program": "dft", "known_error": "In our tests of HSE06 on 19 crystals without moments, the electronic permittivity was typically 2% from the measured one, and at worst 35% too low."}, "notes": ["The indices and the reflectance, at normal incidence, hold well below the gap and above the vibrations, and the polarisability is by Clausius and Mossotti's relation. A single permittivity is a mean over directions, and the single index and the reflectance follow from the mean electronic permittivity. The principal indices are listed lowest first, and the birefringence is their spread.", "Tensors have x along a and y in the plane of a and b, and a Born tensor is that of the atom at its site's listed position, with a row for each direction of the field. An element's sites are numbered in the structure's order.", "The structure's stability wasn't tested in HSE06.", "The values leave out spin–orbit coupling.", "The remaining notes are on the crystal's structure and ground state.", "A real form can lie above another if it is made at high pressure or temperature. DFT can also misrank two forms, as r²SCAN puts rutile above anatase, and hcp Co above bcc."], "caution": "Some of these results are doubtful; see the notes after them.", "values": {"electronic_permittivity": 8.22, "refractive_index": 2.87, "principal_refractive_indices": [2.818, 2.834, 2.948], "birefringence": 0.13, "reflectance_below_the_gap": 0.233, "electronic_polarisability_Å3_per_formula_unit": 10.3, "electronic_permittivity_tensor": [[8.69, 0, 0], [0, 8.03, 0], [0, 0, 7.94]], "born_charges_e": [{"site": "Bi", "mean": 5.07, "tensor": [[4.92, 0, 0.28], [0, 5.43, 0], [0.71, 0, 4.86]]}, {"site": "Rh", "mean": 2.59, "tensor": [[3.03, -0.77, -0.33], [-0.52, 2.43, -0.43], [0.47, 0.04, 2.31]]}, {"site": "O1", "mean": -2.37, "tensor": [[-1.98, 0, -0.97], [0, -2.89, 0], [-0.8, 0, -2.23]]}, {"site": "O2", "mean": -2.64, "tensor": [[-2.98, -0.1, 0.65], [0.19, -2.48, -0.42], [0.48, -0.38, -2.47]]}]}, "structure": {"cell": {"a": 5.853, "b": 7.756, "c": 5.361}, "sites": [["Bi", "4c", 0.0632, 0.25, 0.4846], ["Rh", "4a", 0, 0, 0], ["O", "4c", 0.4589, 0.25, 0.618], ["O", "8d", 0.1865, 0.5428, 0.6723]], "relaxed_in": "r²SCAN", "starting_structure": "a calculated one from the Materials Project"}, "ground_state": {"method": "r²SCAN", "program": "dft", "energy_above_hull_meV_per_atom": 26, "magnetic_order": "none"}, "notes_on_the_results": {"notes": ["Where the gap without exact exchange is narrow or closed, as it is here, HSE06's electronic permittivity can be far off. In our test on PbS, as HSE06 relaxed it, it was 24% too low.", "The remaining notes are on the crystal's structure and ground state.", "Another structure of this formula, one built by analogy with a form of CaRhO₃, in space group Cmcm, lies 25 meV per atom below the crystal.", "In our tests on compounds of Rh, Ir, Pd, Pt or Au with oxygen or a halogen, so narrow a gap in r²SCAN was typically 45 to 65% narrower than HSE06's, which may itself be too wide."]}, "run_times": {"this_property": ["HSE06 single point (20 atoms, 36 k-points): 19 s on 16 vCPUs (AMD EPYC).", "HSE06 DFPT permittivity and Born charges with their ground state (20 atoms, 36 k-points, further k-points of its own for the field's response): 2.1 min on 32 vCPUs (AMD EPYC).", "Together these used 73 vCPU-minutes."]}}